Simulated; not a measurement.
{"formula": "CoSeO4·H2O", "space_group": "C2/c", "property": "dielectric response", "method": {"name": "r²SCAN+U (U = 2.3 eV on Co) finite displacements for the vibrations and the Born charges, by forces and Berry phases, and HSE06 perturbation theory for the electronic permittivity, at 0 K, in its magnetic order", "program": "dft", "known_error": "In our tests of this method on magnetic insulators in which HSE06 gave a value, most of them with a U, the electronic permittivity was typically 5% from the measured one (12 crystals, whose mean errors reached 10%), and the static one typically 7% (15, many measured at room temperature, whose mean errors reached 21%), but no tested crystal was molecular or hydrogen-bonded."}, "notes": ["Perturbation theory here doesn't take r²SCAN with spin, so the electronic permittivity is HSE06's, on the same structure.", "Harmonic stretches of bonds to H lie several per cent above the real ones.", "Any group that turns in the real crystal, and would add to the static permittivity, is held here in one orientation.", "The indices and the reflectance, at normal incidence, hold well below the gap and above the vibrations, and the polarisability is by Clausius and Mossotti's relation. A single permittivity is a mean over directions, and the single index and the reflectance follow from the mean electronic permittivity. The principal indices are listed lowest first, and the birefringence is their spread.", "Tensors have x along a and y in the plane of a and b, and a Born tensor is that of the atom at its site's listed position, with a row for each direction of the field. An element's sites are numbered in the structure's order.", "The listed frequencies are harmonic, at Γ and transverse, with each degenerate set given once. Stability away from Γ wasn't calculated.", "The remaining notes are on the crystal's structure and ground state.", "In our tests on oxides, the gap in r²SCAN with a U missed measured ones by 0.5 eV on average, and was about as often too wide as too narrow.", "r²SCAN+U can choose the wrong magnetic order, or give one to a crystal that really has none."], "values": {"static_permittivity": 6.46, "electronic_permittivity": 2.92, "ionic_permittivity": 3.54, "refractive_index": 1.71, "principal_refractive_indices": [1.661, 1.704, 1.759], "birefringence": 0.098, "reflectance_below_the_gap": 0.068, "electronic_polarisability_Å3_per_formula_unit": 8.96, "static_permittivity_tensor": [[7.01, 0, 0.06], [0, 5.73, 0], [0.06, 0, 6.63]], "electronic_permittivity_tensor": [[3.04, 0, -0.13], [0, 2.9, 0], [-0.13, 0, 2.82]], "born_charges_e": [{"site": "Co", "mean": 2.35, "tensor": [[2.26, -0.39, 0.07], [-0.37, 2.49, -0.23], [-0.48, -0.17, 2.3]]}, {"site": "H", "mean": 0.68, "tensor": [[1.18, -0.38, -0.18], [-0.27, 0.45, 0.07], [-0.09, 0.01, 0.41]]}, {"site": "Se", "mean": 3.5, "tensor": [[3.57, 0, -0.61], [0, 3.38, 0], [0.16, 0, 3.54]]}, {"site": "O1", "mean": -1.24, "tensor": [[-1.57, 0, -0.01], [0, -0.89, 0], [-0.13, 0, -1.25]]}, {"site": "O2", "mean": -1.45, "tensor": [[-1.6, 0.42, 0.61], [0.45, -1.32, -0.44], [0.51, -0.36, -1.45]]}, {"site": "O3", "mean": -1.53, "tensor": [[-1.71, 0.35, -0.16], [0.25, -1.63, 0.5], [-0.19, 0.49, -1.26]]}], "infrared_active_frequencies_cm-1": [104, 110, 160, 168, 170, 213, 224, 258, 260, 278, 316, 324, 327, 401, 431, 461, 465, 666, 803, 813, 867, 879, 913, 923, 1612, 3324, 3327], "permittivity_that_each_adds": [0.07, 0.11, 0.61, 0.07, 0.06, 0.45, 0.16, 0.01, 0.32, 0.25, 0.07, 0.06, 0.01, 0.16, 0.02, 0.09, 0.34, 0.1, 0.22, 0.08, 0.06, 0.11, 0.0, 0.05, 0.01, 0.01, 0.04], "other_optical_frequencies_cm-1": [51, 108, 113, 162, 218, 225, 244, 249, 310, 313, 403, 422, 447, 456, 655, 806, 816, 852, 882, 938, 949, 1599, 3311, 3331], "highest_polar_longitudinal_frequency_cm-1": 3395}, "structure": {"cell": {"a": 7.064, "b": 8.055, "c": 7.563, "beta": 116.59}, "sites": [["Co", "4c", 0.25, 0.25, 0], ["H", "8f", 0.0792, 0.0473, 0.7013], ["Se", "4e", 0, 0.4133, 0.25], ["O", "4e", 0, 0.8801, 0.25], ["O", "8f", 0.0108, 0.2977, 0.0765], ["O", "8f", 0.2154, 0.4691, 0.8482]], "relaxed_in": "r²SCAN+U (U = 2.3 eV on Co)", "starting_structure": "a calculated one from the Materials Project"}, "ground_state": {"method": "r²SCAN+U", "program": "dft", "energy_above_hull_meV_per_atom": 0, "magnetic_order": "antiferromagnetic"}, "notes_on_the_results": {"notes": ["Of the 3.54 that the ions add to the mean permittivity, 0.61 comes from the vibration at 160 cm⁻¹ (kinetic energy 54% Co, 35% O and 10% Se), 0.45 from that at 213 cm⁻¹ (68% Co and 31% O) and 0.34 from that at 465 cm⁻¹ (70% O, 15% Se and 11% Co). The lowest vibration that adds 0.1 or more is at 110 cm⁻¹ (73% O and 23% Co), and adds 0.11. The polar vibrations' mean frequency, weighted by what each adds and taken over inverse squares, is 232 cm⁻¹. That leaves out those under 110 cm⁻¹, which together add only 0.07.", "The lowest optical vibration's kinetic energy is 80% O and 20% Se, and the highest one's 92% H.", "The structure's symmetry forbids piezoelectricity.", "For comparison, the crystal was relaxed again and calculated wholly in PBEsol, with a U of 3.32 eV on Co. Its volume there is 1.0% smaller. Its gap on the k-mesh is then 2.80 eV. That gives a mean electronic permittivity of 3.43 and a static one of 7.05, with the lowest vibration at 58 cm⁻¹. That relaxation, and any run in PBEsol with phonons or Berry phases, count in this record's times, but not in its values."]}, "run_times": {"this_property": ["r²SCAN+U finite-difference Γ-point phonons with their ground state (36 atoms, 24 k-points, spin-polarised): 34 min on 16 vCPUs (AMD EPYC).", "r²SCAN+U single point with Berry-phase polarisation, 28 runs (36 atoms, 36 k-points, spin-polarised): 16 to 47 s each on 16 vCPUs (AMD EPYC), summing to 18 min.", "HSE06 single point (36 atoms, 8 k-points, spin-polarised): 5.9 min on 16 vCPUs (AMD EPYC).", "HSE06 DFPT permittivity and Born charges with their ground state (36 atoms, 8 k-points, further k-points of its own for the field's response, spin-polarised): 4.0 min on 32 vCPUs (AMD EPYC).", "PBEsol+U single point, 2 runs (36 atoms, 24 k-points, spin-polarised): 24 to 36 s each on 4 vCPUs (AMD EPYC).", "PBEsol+U single point (36 atoms, 120 k-points, spin-polarised): 21 s on 16 vCPUs (AMD EPYC).", "PBEsol+U search for the lowest filling of the orbitals (36 atoms, 8 k-points, spin-polarised, light settings): 2.6 min on 4 vCPUs (AMD EPYC).", "PBEsol+U relaxation (36 atoms, 24 k-points, spin-polarised, 7 steps): 16 s on 16 vCPUs (AMD EPYC).", "PBEsol+U single point with band energies, 3 runs (36 atoms, 120 k-points, spin-polarised): from 26 s (bands at 11 k-points) to 36 s (bands at 77 k-points) on 16 vCPUs (AMD EPYC), summing to 91 s.", "PBEsol+U DFPT Γ-point phonons, permittivity and Born charges with their ground state (36 atoms, 48 k-points, 4×4×4 k-mesh for the field's response in a reduced basis, spin-polarised): 1.8 h on 16 vCPUs (AMD EPYC).", "Together these used 47 vCPU-hours."]}}